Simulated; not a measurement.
{"formula": "Sc2Mn2Ge2C", "space_group": "I4/mmm", "property": "electric field gradients and quadrupole couplings", "method": {"name": "r²SCAN", "program": "dft", "known_error": "In our tests on 74 crystals, none a known magnet or with a U, 83 quadrupole couplings lay typically 10% from the measured ones, but small ones can be far off, and in four salts with nearly degenerate d orbitals Fe's Mössbauer splittings were mostly 1.6 to 3 times too large."}, "notes": ["The gradients are for atoms at rest. Vzz is the tensor's principal value of largest size. A coupling is the size of eQVzz/h, for the isotope's tabulated quadrupole moment Q (Stone, IAEA, INDC(NDS)-0833, 2021).", "The remaining notes are on the crystal's structure and ground state.", "r²SCAN can give a metal moments that are too large, or that the real one lacks, and can choose the wrong order."], "caution": "Some of these results are doubtful; see the notes after them.", "values": {"sites": {"Sc": {"Vzz_1e21_V_per_m2": -3.69, "asymmetry": 0.07, "Vzz_axis": "along c (towards a neighbouring C)", "isotope": "45Sc", "quadrupole_coupling_size_MHz": 19.6, "highest_NQR_line_MHz": 4.2}, "Mn": {"Vzz_1e21_V_per_m2": -9.96, "asymmetry": 0.09, "isotope": "55Mn", "quadrupole_coupling_size_MHz": 79.5, "highest_NQR_line_MHz": 23.8}, "Ge": {"Vzz_1e21_V_per_m2": 3.61, "asymmetry": 0.0, "isotope": "73Ge", "quadrupole_coupling_size_MHz": 17.1, "highest_NQR_line_MHz": 2.85}, "C": {"Vzz_1e21_V_per_m2": 0.48, "asymmetry": 0.54}}}, "structure": {"cell": {"a": 3.97, "c": 13.921}, "sites": [["Sc", "4e", 0, 0, 0.1639], ["Mn", "4c", 0, 0.5, 0], ["Ge", "4e", 0, 0, 0.3664], ["C", "2a", 0, 0, 0]], "relaxed_in": "r²SCAN", "starting_structure": "a calculated one from the Alexandria database"}, "ground_state": {"method": "r²SCAN", "program": "dft", "energy_above_hull_meV_per_atom": 0, "magnetic_order": "antiferromagnetic"}, "notes_on_the_results": {"notes": ["Among the atoms of Sc, Vzz lies along 2 different directions.", "At Mn, Ge and C, a coarser mesh of k-points may change the gradient by up to a quarter, or by 0.04 × 10²¹ V/m² where it is small.", "The gradients are those of the magnetic state, whose order, uneven filling of the orbitals or slight distortion can give a site a gradient or an asymmetry that the structure's symmetry forbids. Where it makes a site's atoms differ, the largest is given. Vzz runs from −3.69 to −3.28 at Sc and from +1.17 to +3.61 at Ge. An NQR line leaves out the hyperfine field of that order, which would split it.", "The remaining notes are on the crystal's structure and ground state.", "In its magnetic order, a distortion strains the crystal by up to 0.3% and shifts atoms by up to 0.04 Å, which is averaged out in the structure that is given."]}, "run_times": {"this_property": ["r²SCAN single point with electric field gradients, 2 runs (28 atoms, spin-polarised): 57 s (120 k-points) and 80 s (245 k-points) on 16 vCPUs (AMD EPYC)."]}}